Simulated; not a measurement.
{"formula": "CaMn2O4", "space_group": "P2_1/m", "property": "Bader charges", "method": {"name": "r²SCAN+U (U = 1.7 eV on Mn), with Bader's analysis of the density", "program": "our DFT code", "known_error": "In our tests on over 100 crystals, our DFT code's and VASP's mean charges of an element differed by 0.01 e in the median, and by about 0.3 e at most, in perchlorates, where our DFT code's match a calculation with all the electrons."}, "notes": ["Sites are numbered by element in the order of the structure's list, and are given only where an element's atoms differ by 0.05 e or more.", "A Bader charge is not an oxidation state: in a salt it's usually smaller, and in an alloy it also counts how the atoms share the space.", "Our own script averages the atoms' charges, and gives any maximum of the density on a bond between two like atoms of a non-metal or metalloid to those atoms.", "The remaining notes are on the crystal's structure and ground state.", "In our tests on oxides, the gap in r²SCAN with a U missed measured ones by 0.5 eV on average, and was about as often too wide as too narrow.", "r²SCAN+U can choose the wrong magnetic order, or give one to a crystal that really has none."], "structure": {"cell": {"a": 5.09, "b": 11.07, "c": 6.188, "beta": 96.24}, "sites": [["Ca", "2e", 0.1324, 0.25, 0.2802], ["Ca", "2e", 0.4986, 0.25, 0.8056], ["Mn", "2a", 0, 0, 0], ["Mn", "2c", 0, 0, 0.5], ["Mn", "4f", 0.4999, 0.0139, 0.2572], ["O", "4f", 0.1729, 0.5983, 0.7259], ["O", "4f", 0.2015, 0.5909, 0.2204], ["O", "4f", 0.3089, 0.1101, 0.0375], ["O", "4f", 0.3164, 0.1014, 0.5367]], "relaxed_in": "r²SCAN+U (U = 1.7 eV on Mn)", "starting_structure": "a calculated one from the Materials Project"}, "values": {"mean_charges_e": {"Ca": 1.61, "Mn": 1.77, "O": -1.29}, "charges_of_unlike_sites_e": {"O1": -1.28, "O2": -1.25, "O3": -1.3, "O4": -1.32}, "mean_basin_volumes_Å3": {"Ca": 12.7, "Mn": 8.1, "O": 14.4}}, "ground_state": {"method": "r²SCAN+U", "program": "our DFT code", "energy_above_hull_meV_per_atom": 41, "magnetic_order": "antiferromagnetic"}, "notes_on_the_results": {"notes": ["The remaining notes are on the crystal's structure and ground state.", "The crystal's relaxation began in space group P-1 with 28 atoms in the primitive cell, and ended within 0.03 Å of the higher symmetry of space group P2_1/m.", "The crystal lies 41 meV per atom above another structure of this formula, a measured one (COD 9012372) in space group Pbcm."]}, "run_times": {"this_property": ["Our DFT code, r²SCAN+U single point with Bader charges (56 atoms, 60 k-points, spin-polarised): 1.7 min on 16 vCPUs (AMD EPYC)."]}}